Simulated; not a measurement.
{"film": "amorphous In–Ga–Zn oxide (In:Ga:Zn = 10:1:1)", "defect": "one added H", "method": "Plane-wave PAW DFT in VASP 6.6.1, with the potentials In_d, Ga_d_GW, Zn, O and H, at 450 eV, in a periodic amorphous cell of about 72 metal atoms, made self-consistent at the one k-point (¼, ¼, ¼). Each run begins with a rough one in PBEsol, which in a charged cell gives a BRMIX warning, as it starts from neutral atoms. Every run is a single point at a structure that r²SCAN relaxed in our DFT code, in a cell that a learned potential had quenched. A defect's structure is a minimum from a search about one site. It needn't be the lowest there, nor its charge the stable one. The cell has one defect for about 100 O, and a uniform background cancels any charge. Its O are matched to the perfect film's by the least movement, which also names any vacant site, and a distance from the defect is from the nearest of that site and its H. r²SCAN and LAK are meta-GGAs, and HSE06 is a screened hybrid. A quadrupole coupling, as NMR sees it, is C_Q = eQV_zz/h, where V_zz is the largest principal value in size of the electric field gradient at the nucleus, with the atoms at rest and no spin. η is that tensor's asymmetry, from 0 to 1, and near 1 the sign of C_Q means little. Q is 2.85783 for ²H, −25.58 for ¹⁷O, 772 for ¹¹⁵In, 107 for ⁷¹Ga and 122 for ⁶⁷Zn, in mb (Pyykkö, Mol. Phys. 116, 1328, 2018), the last good to 8%. The cores are frozen, so their polarisation is left out. The atoms described are any H, any hydroxyl's O, the nearest metal to any H on metal and, where electrons are trapped, the nearby metal or pair of metals whose spheres gain most s electrons in r²SCAN. Beside an H, those must also match the metals that hold the electrons in our DFT code. If that leaves no O or no metal, the most changed one is added, which is that within 4 Å whose 1s level the defect moves most, up or down. In, Ga and Zn count as bonded to O within 2.65, 2.35 and 2.5 Å, and to H within 2.45, 2.2 and 2.25, and H to O within 1.3.", "film's_making": "The film is modelled by 7 cubic, periodic and stoichiometric cells of 177 atoms, with no surface and no hydrogen of their own. A learned potential cooled each from a melt, at 30 K/ps from 1,900 to 700 K, at no pressure. Most compositions were cooled more slowly, but those like this one then tend to crystallise. 1 more of this film's cells was dropped for beginning to crystallise. r²SCAN relaxed the cells to zero pressure, though a cube keeps a shear stress of about 1 GPa, and aged them: it put a vacancy (neutral, and +2) or a proton at each O, or a hydride beside each metal atom, relaxed, undid that and relaxed again, and kept any form that was over 0.04 eV lower with no O–O or metal–metal bond. A wider search can still find lower ones. A sputtered or ALD film isn't made so, and its structure may differ.", "known_errors": "Against PySCF's r²SCAN with all electrons in 11 small molecules, the gradients at In, Ga and Zn were on average 10 to 12% too small with the usual potentials, and 2 to 4% with semicore ones, which free the next s and p shells. With either they were about 4% too small at O, and 3% too large at H. In four cells of amorphous InGaZnO₄, semicore potentials raised In's by 10%, Ga's by 9% and Zn's by 4%. No value here is corrected for that. In five defects' cells with the usual potentials, a cutoff of 600 eV or four k-points moved an element's in r²SCAN by under 1% on average. No larger cell was tried, and no second code has repeated a film.", "lab_check": "Against seven measured couplings of Zn, Ga and O in crystalline oxides and hydroxides, r²SCAN's median miss was 20%, which misses our bar of 15%, LAK's 20% and HSE06's 18%. r²SCAN's were 20 to 26% too small at three Ga, 43% at the one Zn, and up to 17% too large at three O. With semicore potentials, which we tried afterwards, its median miss was 18%. We found none at In or H, or in a film.", "series": "Quadrupole couplings: added H atoms in amorphous In–Ga–Zn oxide (In:Ga:Zn = 10:1:1)", "cell": {"name": "cell 7, site 153, from a later search", "atoms_with_no_defect": "In60 Ga6 Zn6 O105", "side_Å": 13.43, "film's_density_g/cm³": 6.57}, "charge": "−1", "hydrogen_is": "H on metal", "atoms_within_4_Å_of_the_defect_or_described_below,_by_their_numbers_in_this_cell,_xyz_in_Å": "H 177: 0.00 0.00 0.00; In 29: -0.61 -1.07 1.24; Zn 69: 1.75 1.23 -0.49; O 100: 0.02 -2.24 -1.60; O 171: 2.42 0.45 1.25; O 115: 0.53 2.51 -1.31; O 153: 2.41 -0.08 -1.77; O 93: -0.34 0.47 2.96; Ga 64: 1.83 -1.77 -1.62; O 172: -2.00 -0.13 -2.28; In 36: -1.30 1.77 -2.19; O 101: -2.09 2.35 -0.31; O 156: -2.62 -0.74 1.92; O 76: 0.92 -1.96 2.55; O 95: 2.05 -2.80 -0.07; O 110: -0.89 -3.21 0.97; In 19: -0.51 3.44 0.36; In 43: 2.87 -1.57 1.78; O 176: 0.95 3.08 1.90; In 13: 1.73 1.48 3.08; In 26: -1.29 -1.97 -3.07", "about_this_form": ["This form came from a search for H on metal, which usually isn't the lowest at this charge: in r²SCAN a hydroxyl beside a metal–metal bond is often lower.", "The film doesn't go back once this defect is undone, so its changes include a lasting rearrangement."], "nuclei": [{"nucleus": "²H of atom 177", "is": "an H on metal", "neighbours_(and_how_many_O_each_metal_has)": "In at 1.74 Å (4 O), Zn at 2.19 Å (4 O); nearest O at 2.75 and 2.76 Å", "C_Q_MHz": {"r²SCAN": 0.063, "LAK": 0.066, "HSE06": 0.064}, "η": {"r²SCAN": 0.04, "LAK": 0.04, "HSE06": 0.04}}, {"nucleus": "¹⁷O of atom 172", "is": "the most changed O within 4 Å", "neighbours_(and_how_many_O_each_metal_has)": "In at 2.03 Å (5 O), In at 2.03 Å (6 O), In at 2.12 Å (5 O)", "from_the_defect_Å": 3.04, "in_the_perfect_film": "In at 2.02 Å (5 O), In at 2.02 Å (5 O), In at 2.05 Å (6 O)", "moved_from_there_Å": 0.6, "in_the_perfect_film_in_r²SCAN": {"C_Q_MHz": 3.57, "η": 0.34}, "C_Q_MHz": {"r²SCAN": 4.9, "LAK": 4.46, "HSE06": 5.2}, "η": {"r²SCAN": 0.21, "LAK": 0.2, "HSE06": 0.22}}, {"nucleus": "¹¹⁵In of atom 29", "is": "the nearest metal to an H on metal", "neighbours": "O at 2.15, 2.18, 2.20 and 2.33 Å; H at 1.74 Å; nearest metal Zn at 3.33 Å", "from_the_defect_Å": 1.74, "in_the_perfect_film": "O at 2.07, 2.15, 2.17, 2.21 and 2.31 Å; nearest metal Zn at 3.35 Å", "moved_from_there_Å": 0.09, "in_the_perfect_film_in_r²SCAN": {"C_Q_MHz": -169, "η": 0.55}, "C_Q_MHz": {"r²SCAN": -309, "LAK": -305, "HSE06": -324}, "η": {"r²SCAN": 0.35, "LAK": 0.35, "HSE06": 0.36}}], "other_atoms_within_4_Å": {"columns": "the atom (and its neighbours), its distance from the defect in Å, C_Q in MHz in the perfect film in r²SCAN, the same here in r²SCAN, LAK and HSE06, and η here in r²SCAN", "rows": ["Zn 69 (4 O and 1 H, was 4 O) 2.19 -18.5 -16.7 -17.0 -17.4 0.82", "O 100 (In2Ga) 2.75 -4.15 4.93 4.63 5.10 0.35", "O 171 (In3Zn) 2.76 -1.44 1.82 1.75 1.86 0.92", "O 115 (In3Zn) 2.88 2.10 2.45 2.28 2.53 0.46", "O 153 (InGaZn) 2.99 -4.38 4.68 4.29 4.93 0.93", "O 93 (In4) 3.02 -2.42 -3.18 -2.96 -3.34 0.11", "Ga 64 (4 O, was 5 O) 3.02 16.0 18.3 18.4 19.2 0.81", "In 36 (5 O) 3.10 271 209 207 219 0.40", "O 101 (In2Zn) 3.16 4.18 4.69 4.21 4.95 0.49", "O 156 (In3Zn) 3.33 2.52 2.42 2.22 2.63 0.24", "O 76 (In4) 3.35 -1.19 1.28 1.25 1.31 0.92", "O 95 (In3Ga) 3.47 3.13 -1.93 -1.85 -1.93 0.81", "O 110 (In4) 3.47 -2.08 2.33 2.16 2.50 0.78", "In 19 (5 O) 3.49 280 -296 -292 -314 0.81", "In 43 (6 O) 3.72 247 294 290 309 0.17", "O 176 (In4) 3.74 1.80 2.20 2.03 2.33 0.19", "In 13 (6 O) 3.83 228 247 245 259 0.54", "In 26 (5 O, was 6 O) 3.87 -375 -335 -331 -352 0.91"]}, "run_times": ["r²SCAN ground state, with core levels and field gradients, in VASP, 2 runs (177 to 178 atoms): 531 to 959 s each on 16 vCPUs (AMD EPYC, Intel Xeon).", "LAK ground state, with core levels and field gradients, in VASP (178 atoms): 869 s on 16 vCPUs (AMD EPYC).", "HSE06 ground state, with core levels and field gradients, in VASP (178 atoms): 2,992 s on 16 vCPUs (AMD EPYC)."]}